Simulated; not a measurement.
{"formula": "MoCr4Pt", "space_group": "F-43m", "property": "plasma frequency and Fermi velocity", "method": {"name": "r²SCAN", "program": "The DFT code and BoltzTraP2 26.3.1", "known_error": "In our tests on 28 metals, its plasma frequencies missed the measured ones by 13% in the median and were mostly too high, most of all in the magnets Fe and FeSn, at 1.7 and 2.6 times the measured."}, "notes": ["BoltzTraP2 interpolated the bands from 1000 irreducible k-points. The sums over the Fermi surface are at 300 K, without spin–orbit coupling, averaged over magnetic domains. The plasma frequency is Drude's, unscreened. All electrons are taken to have one mean free path λ, which isn't calculated. Correlations that make electrons heavier are left out.", "These are the figures of the magnetic order that is given, and can change much with that order."], "caution": "The crystal's structure or ground state is in some doubt; see the notes after the results.", "values": {"plasma_frequency_eV": 3.59, "rms_fermi_velocity_1e5_m_per_s": 2.43, "resistivity_times_mean_free_path_1e-16_ohm_m2": 10.4}, "structure": {"cell": {"a": 6.737}, "sites": [["Mo", "4a", 0, 0, 0], ["Cr", "16e", 0.6265, 0.6265, 0.6265], ["Pt", "4c", 0.25, 0.25, 0.25]], "relaxed_in": "r²SCAN", "starting_structure": "a calculated one from the Alexandria database"}, "ground_state": {"method": "r²SCAN", "program": "dft", "energy_above_hull_meV_per_atom": 313, "magnetic_order": "antiferromagnetic"}, "notes_on_the_results": {"notes": ["On their own k-mesh, these sums have 1.07 states per eV and atom at the Fermi level.", "The remaining notes are on the crystal's structure and ground state.", "DFT often gives a metal weak moments that the real one lacks, so this one's may not be real.", "In its magnetic order, a distortion strains the crystal by up to 0.8%, which is averaged out in the structure that is given."]}, "run_times": {"this_property": ["r²SCAN single point with band energies, 6 runs (6 atoms, 1,152 k-points, spin-polarised): from 23 s (bands at 171 k-points) to 33 s (bands at 500 k-points) on 16 vCPUs (AMD EPYC), summing to 2.8 min.", "BoltzTraP2, band interpolation and Boltzmann transport, 3 runs (6 atoms, 10 bands): from 6 s (428 irreducible k-points) to 11 s (1,000 irreducible k-points) on 4 vCPUs (Intel Xeon), summing to 24 s.", "Together these used 47 vCPU-minutes."]}}